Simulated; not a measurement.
{"material": "amorphous Al₅₂P₂₇B₂₁ oxide", "nominal_atomic_percent": {"Al": 18.77, "B": 7.58, "O": 63.9, "P": 9.75}, "how_its_cells_were_made": "The learned potential PET-MAD-S 1.6 cooled 6 melts of about 100 atoms (starting temperature 3700 to 4100 K) at 100 to 110 K/ps, with its pressure corrected to DFT's, to 45% of their starting temperature, and then to 300 K in a few ps. VASP, in r²SCAN+rVV10 without spin, then relaxed each glass's atoms and volume at 0 K. Springs kept the hot anions from pairing. So fast a quench leaves more disorder than a real glass has, and the composition may really crystallise or unmix.", "cell": "Number 3 of 6. One cell's values scatter about the glass's.", "atoms_in_the_cell": {"Al": 19, "B": 8, "O": 63, "P": 9}, "structure": {"method": "A learned potential's quench, last relaxed in r²SCAN+rVV10 by our DFT code.", "cubic_cell_side_angstrom": 10.793, "positions_angstrom": {"Al": [[10.01, 0.49, 3.63], [7.16, 9.55, 3.47], [10.2, 6.95, 4.6], [8.91, 2.74, 1.48], [8.47, 2.02, 9.69], [5.65, 7.54, 1.4], [9.02, 10.74, 0.89], [2.13, 8.08, 0.13], [2.27, 4.72, 9.41], [4.63, 9.6, 10.26], [4.56, 4.14, 7.64], [0.81, 2.38, 10.16], [7.62, 6.62, 9.87], [8.52, 7.83, 1.33], [3.06, 8.97, 7.9], [8.11, 9.56, 9.09], [4.65, 5.46, 0.06], [3.04, 6.42, 2.68], [2.07, 9.44, 2.87]], "B": [[9.97, 9.03, 2.78], [9.86, 4.06, 5.25], [2.22, 2.87, 7.4], [6.05, 2.84, 0.63], [2.0, 4.92, 0.96], [9.47, 5.3, 1.04], [5.52, 10.45, 8.02], [8.18, 2.34, 5.03]], "O": [[6.96, 5.79, 8.44], [5.36, 5.28, 6.63], [7.06, 8.12, 2.34], [6.95, 2.36, 5.76], [9.85, 2.71, 10.53], [3.69, 0.3, 10.54], [6.38, 0.45, 7.22], [1.75, 3.09, 8.68], [9.67, 9.18, 1.3], [9.42, 4.32, 1.92], [9.2, 7.96, 5.65], [0.34, 0.94, 9.11], [4.85, 8.98, 1.02], [5.27, 7.57, 7.78], [1.81, 1.77, 6.64], [1.66, 3.9, 0.12], [4.58, 6.22, 1.86], [0.35, 9.78, 3.15], [0.6, 1.25, 4.51], [7.71, 8.86, 7.49], [10.6, 5.6, 0.28], [0.87, 5.6, 8.79], [5.54, 1.75, 1.4], [6.11, 0.26, 3.49], [7.97, 8.33, 10.37], [1.5, 9.87, 7.84], [10.29, 5.29, 5.05], [7.36, 10.79, 1.51], [3.11, 3.69, 6.86], [3.23, 6.69, 4.41], [8.39, 6.14, 0.78], [9.79, 7.58, 2.94], [6.08, 10.02, 9.22], [10.62, 3.1, 6.07], [8.0, 2.21, 8.03], [5.99, 6.62, 10.68], [9.87, 9.64, 8.45], [8.53, 0.29, 10.03], [4.02, 4.85, 9.16], [6.95, 9.03, 5.13], [7.12, 6.82, 6.19], [9.75, 1.19, 1.93], [7.4, 2.72, 0.17], [1.65, 1.48, 0.59], [0.97, 7.56, 4.97], [3.32, 8.48, 9.6], [8.92, 9.82, 3.47], [8.66, 3.61, 4.81], [8.81, 1.22, 4.76], [1.62, 9.8, 0.37], [9.34, 6.47, 9.11], [5.56, 2.71, 7.85], [10.5, 0.55, 6.75], [2.01, 5.06, 2.27], [2.79, 9.14, 4.46], [0.59, 7.69, 10.1], [5.3, 3.88, 0.43], [4.27, 10.23, 7.68], [2.83, 7.82, 6.61], [7.53, 2.27, 2.68], [2.89, 0.05, 2.19], [2.28, 7.89, 1.96], [2.68, 5.94, 0.11]], "P": [[6.08, 6.42, 7.34], [6.61, 1.09, 2.32], [6.71, 1.96, 7.22], [2.46, 7.8, 5.14], [2.49, 0.23, 0.71], [0.21, 10.58, 8.14], [7.79, 8.25, 6.12], [0.45, 1.69, 5.94], [10.72, 6.39, 9.69]]}}, "density": {"method": "The volume that VASP's r²SCAN+rVV10 gave after the learned potential's quench.", "known_error": "It was 4% from the measured density (root mean square) in 45 oxide glasses and dense films.", "g_per_cm3": 2.49}, "thermal_conductivity": {"method": "Calculated by the harmonic theory of Allen and Feldman, in r²SCAN+rVV10 without spin, by our plane-wave PAW DFT code. That relaxed the cell's atoms again at its volume, to 0.003 eV/Å, and found its force constants by perturbation theory, at 500 eV and Γ. They were interpolated to 4×4×4 wavevectors, with the long-ranged forces of the Born charges. A mode's diffusivity sums its couplings to the others by the heat flux, and we gave that sum's delta function a Gaussian's standard deviation of 1.6 meV, which is four spacings of the lower half of the modes. The modes have Bose–Einstein statistics, and the structure is frozen at every temperature. Anharmonicity, the long free paths of sound waves, any electrons' heat and a film's interfaces are left out.", "known_error": "It usually reads low, and it failed its check on films. For about 55 bulk oxide glasses at room temperature, it gave a median 0.8 of the measured value, and 0.65 to 1.1 for eight in ten. About a quarter of those were measured as diffusivities, which we multiplied by our own heat capacities. For 19 oxide and nitride films the median was 0.8 too, but that range was 0.5 to 1.6, and it predicted the changes between one laboratory's films no better than assuming none. In–Zn and In–Ga–Zn oxides read 0.45 to 0.75, and no oxide of Hf or Zr could be checked. Other temperatures are nearly unchecked, and the cold values can be much lower still, as Si₃N₄'s was at 100 K.", "at_300_k_w_per_m_k": 0.803, "along_x_y_and_z_at_300_k_w_per_m_k": [0.787, 0.872, 0.751], "by_temperature_w_per_m_k": {"100 K": 0.377, "150 K": 0.536, "200 K": 0.653, "250 K": 0.739, "300 K": 0.803, "400 K": 0.891, "500 K": 0.945, "600 K": 0.98}}, "dielectric_response": {"method": "Perturbation theory in r²SCAN+rVV10 by our DFT code, on a shifted 2×2×2 mesh, with the ions' part from the harmonic modes at Γ. One soft mode can dominate that part in a cell.", "known_error": "These weren't themselves checked against measurements. In 356 oxide cells both constants were a median 2% above those of a method in VASP, whose static constant erred by about 25% against measured oxides. That one was 1.6 to 1.8 times too high for five of nine films with much La or Zr, and only 0.4 to 0.6 of the four highest measured constants, those of Nb₂O₅, SrTa₂O₆, LaLuO₃ and a bismuth borate.", "electronic_dielectric_constant": 2.33, "static_dielectric_constant": 5.41, "mean_born_charges_e": {"Al": 2.74, "B": 2.19, "O": -1.59, "P": 3.42}}, "run_times": ["r²SCAN+rVV10 relaxation, perturbation theory with a field and Allen–Feldman sums in our DFT code (99 atoms): 364 s on 16 vCPUs (AMD EPYC)."]}